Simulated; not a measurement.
{"formula": "EuSn(AsO4)2", "space_group": "C2/m", "property": "magnetic ground state among collinear orders", "method": {"name": "r²SCAN", "program": "dft", "known_error": "On compounds whose moments are Eu's in our tests, it told rightly whether a magnet has a net moment or is an antiferromagnet in 40 of 65, gave a net moment to 25 of the 51 antiferromagnets, and gave moments to all 6 that have no magnetic order. Its competing phases and elements may have used any of our builds. Put on one zero, their energies agreed within 0.13 meV per atom in nine of ten, but about one magnetic run in fifty ended in another state."}, "notes": ["The moments are spins alone, and a site's is that within a sphere whose radius is about 0.4 of its atom's shortest bond.", "The values with spin–orbit coupling rest on a further run, with no atom moved and the spins started along c. All the others leave it out.", "r²SCAN can make the volume of a compound of divalent Eu 5% too small.", "Going by its formulas, the lowest mixture of competing phases holds more trivalent Eu than the crystal does. r²SCAN binds that ion too weakly, and so puts the crystal too low against that mixture, by up to about 50 meV per atom.", "r²SCAN can choose the wrong magnetic order in a metal."], "caution": "Some of these results are doubtful; see the notes after them.", "structure": {"cell": {"a": 8.166, "b": 5.553, "c": 7.543, "beta": 93.04}, "sites": [["Eu", "2a", 0, 0, 0], ["Sn", "2c", 0, 0, 0.5], ["As", "4i", 0.3706, 0, 0.7212], ["O", "4i", 0.2469, 0, 0.5351], ["O", "4i", 0.2949, 0, 0.9207], ["O", "8j", 0.0107, 0.2459, 0.2916]], "relaxed_in": "r²SCAN", "starting_structure": "a calculated one, made by putting other elements into a structure from the Materials Project or the Crystallography Open Database and relaxing it with the learned potential PET-OMat"}, "values": {"magnetic_order": "antiferromagnetic", "kind_of_order_is_decided_in_this_method": false, "net_moment_μB_per_formula_unit": 0.0, "site_moments_μB": {"Eu": [6.67, -6.67]}, "with_spin_orbit": {"sizes_of_spin_moments_μB": {"Eu": 6.63}}, "without_it_on_the_same_k_points": {"sizes_of_spin_moments_μB": {"Eu": 6.66}}, "list_of_orders": [{"order": "the ground state's order (spins opposed in half of the Eu–Eu pairs at 4.94 Å and none at 7.54 Å)", "energy_meV_per_magnetic_atom": -3.6}, {"order": "spins opposed in none of the Eu–Eu pairs at 4.94 Å and all at 7.54 Å", "energy_meV_per_magnetic_atom": -3.5}, {"order": "parallel spins", "energy_meV_per_magnetic_atom": 0}, {"order": "spins opposed in half of the Eu–Eu pairs at 4.94 Å and all at 7.54 Å", "energy_meV_per_magnetic_atom": 0.2}, {"order": "spins opposed in all of the Eu–Eu pairs at 4.94 Å and all at 7.54 Å", "energy_meV_per_magnetic_atom": 0.5}]}, "ground_state": {"method": "r²SCAN", "program": "dft", "energy_above_hull_meV_per_atom": 59}, "notes_on_the_results": {"notes": ["By their coarse meshes of k-points, the list's energies can be several meV off.", "The magnetic order is undecided, since the lowest states are too close to rank with confidence. One of them has a net moment of 6.9 μB per formula unit, and the values are for another. Spins are opposed in half of the Eu–Eu pairs at 4.94 Å and in all at 5.55 Å. The spins form alternating (110) layers, 4.6 Å apart.", "This is the lowest state found from six collinear starts. The list's distances and energies, per Eu, are from rougher runs with fewer k-points, on the structure relaxed from parallel spins. With the full k-points, and relaxed only where that promised a gain, this state lies 2.4 meV per Eu below parallel spins. Relaxing this order promised next to no gain, so its structure is the one to which the parallel start relaxed. The list leaves out further states, from +3.9 up.", "r²SCAN puts europium's filled 4f states too high, which often closes a gap. In that functional the crystal's electrons nearly fill whole bands, so the real one may well be a semiconductor.", "Spin–orbit coupling takes the ground state's density of states at the Fermi level from 0.32 to 0.54 per eV per atom. So large a change may come from a sharp peak, and is then unreliable."]}}